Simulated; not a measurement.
{"formula": "Mg2Al2S5", "space_group": "P-3m1", "property": "point defect", "of": {"defect": "F on S's site", "site": ["S", "2d", "1/3", "2/3", 0.811]}, "method": {"name": "r²SCAN+rVV10 supercell at one k-point, searched from several starting structures in PBEsol, corrected for its size, and set against HSE06's band edges", "program": "VASP 6.6.1, with our DFT code for the band edges and the permittivity, and pydefect 0.10.1 for the correction"}, "notes": ["Charges from +1 to −1 were calculated, in a supercell of 63 atoms whose images lie 9.7 Å apart. There, at one mean-value k-point, away from Γ, VASP relaxed 13 defect structures with PBEsol, and then, with r²SCAN+rVV10, the best at each charge that the defect held. A relaxation stops, often at its first step in the second functional, once it is predicted to gain under 4 meV more in the first or 8 meV in the second, and that gain is counted. One that runs out of steps may have up to 50 meV left. The size correction (after Kumagai and Oba) uses a static permittivity of 6.6 to 9.6 by axis. Of three sites it is on the one that is lowest at a charge of +1, by 0.40 and 1.16 eV in PBEsol. Its other charges were started only there, and on another site its levels may differ.", "The remaining notes are on the crystal's structure and ground state.", "The gap in r²SCAN+rVV10 is typically 20 to 30% too narrow, by our tests."], "caution": "Some of these results are doubtful; see the notes after them.", "structure": {"cell": {"a": 3.683, "c": 15.205}, "sites": [["Mg", "2d", "1/3", "2/3", 0.0992], ["Al", "2d", "1/3", "2/3", 0.6692], ["S", "1a", 0, 0, 0], ["S", "2d", "1/3", "2/3", 0.3934], ["S", "2d", "1/3", "2/3", 0.811]], "relaxed_in": "r²SCAN+rVV10", "starting_structure": "a calculated one, made by putting other elements into a structure from the Materials Project or the Crystallography Open Database and relaxing it with the learned potential PET-OMat"}, "values": {"host_band_gap_eV": 2.94, "stable_charges": null, "transition_levels": [{"charges": "+1/0", "above_valence_band_eV": null, "below_conduction_band_eV": null}, {"charges": "0/-1", "above_valence_band_eV": null, "below_conduction_band_eV": null}], "formation_energy_with_fermi_level_at_valence_band_top_eV": {"+1": -1.17, "0": null, "-1": 3.93}, "formation_energy_with_fermi_level_in_mid_gap_eV": null, "growth_for_these_energies": {"favours_the_defect": "most", "chemical_potentials_from_elements_at_0_K_eV": {"F": -5.21, "S": -2.17}, "in_equilibrium_with": ["the phases into which the crystal would decompose, in its place", "elemental Al", "solid MgS from the Materials Project", "solid MgAl₂S₄ from the Materials Project", "solid AlF₃ from the Materials Project"]}, "unpaired_electrons": {"+1": 0, "0": 1, "-1": 0}}, "ground_state": {"method": "r²SCAN+rVV10", "program": "our DFT code", "energy_above_hull_meV_per_atom": 29, "magnetic_order": "none"}, "notes_on_the_results": {"notes": ["Aligned by the mean electrostatic potential, HSE06's valence-band top lies 0.41 eV below r²SCAN+rVV10's, and its conduction-band bottom 0.09 eV above r²SCAN+rVV10's, whose gap is 2.43 eV with the supercell's settings. Unless it is said below, a deep level stays put while those edges move, so its depth changes by that edge's shift.", "At a charge of +1, it has 1 Al at 1.72 Å, where S had 1 Al at 2.16 Å and 3 Mg at 2.53 Å (of which 3 Mg are now 2.81 to 2.91 Å away), and lies 0.4 Å off the site. At a charge of −1, it has 3 Mg at 2.05 Å, where S had 1 Al at 2.16 Å and 3 Mg at 2.53 Å (of which 1 Al is now 2.72 Å away), and lies 0.9 Å off the site. At a charge of 0 the defect has the localised electron. 37% of its orbital is on one Al, with 35% in all on two S and 8% on one F nearby. The Al's bond to F, of 1.72 Å, lengthens by 0.16 Å, and its 3 bonds to S, of 2.30 Å, lengthen by between 0.17 and 0.23 Å. The Al moves 0.34 Å relative to those neighbours.", "These energies put the crystal 29 meV per atom above its competing phases of other formulas, which is within the functional's error, so it is taken as level with them, which narrows the chemical potentials' range or fixes them.", "The following capture's numbers are only for information, and aren't settled, since the energy of one of its two charges isn't. At a charge of 0 the defect can capture a hole from the valence-band top, which frees 2.45 eV. The atoms then move, by 3.9 amu^½ Å in mass-weighted distance, and give 1.47 eV to phonons, so the emission peaks at 0.98 eV. Of that relaxation, 0.23 eV is the correction for the cell's size, mostly for the ions' polarisation beyond it. The motion and its forces are only those within the cell. By the forces that set off that motion, the phonons' mean energy is 34 meV, and so the Huang–Rhys factor is 44. That makes the band 0.53 eV wide at half its height in the cold, and 0.69 eV at 300 K. The two states' parabolas cross 0.16 eV up, which is the classical barrier to capture without light. Any error in HSE06's gap passes into these energies.", "At a charge of 0 the electron is loosely trapped. In our tests such ones came out up to 1.1 eV deeper than in HSE06, so that charge's energy and levels aren't settled. That charge may be the lowest in mid-gap, so the energy there isn't settled.", "These numbers aren't settled, and are only for information. The charges that came out stable are +1, 0 and −1. With the Fermi level at the valence-band top, the formation energy came out at 1.28 eV at a charge of 0. A localised carrier's energy is from an orbital of the distorted cell without it, and moves with its band edge from r²SCAN to HSE06. Counted from the valence-band top, the runs put the level (+1/0) at 2.45 eV and the level (0/−1) at 2.65 eV. In mid-gap the formation energy came out at 0.30 eV.", "F₂ is taken as no richer than at 1000 K and 1 bar, and all else is at 0 K. With the Fermi level less than 1.17 eV above the valence-band top its energy is below zero, so it would form until it had pushed the Fermi level back.", "Only the nearest neighbours are listed, so longer bonds may be left out. HSE06 often makes so wide a gap too narrow, by a few tenths of an eV or, in the widest, by over 2 eV, so levels may lie further from one edge or both than is given, and one just inside the true gap may be missed. The edges' error also passes into the formation energies of charged states, and of those with a shallow or localised carrier."], "on_the_method": {"known_error": "Twenty donors' levels were 0.15 eV from measured ones on average, but the seven deeper than 0.1 eV were 0.4 off and the worst 1.4; formation energies were 0.5 eV off for Schottky and Frenkel pairs, nearly all in halides, and a like calculation of neutral oxygen vacancies was 0.8 eV off."}}, "run_times": {"this_property": ["Our DFT code, r²SCAN single point, 2 runs (9 atoms): 6 s (300 k-points) and 8 s (72 k-points) on 4 vCPUs (AMD EPYC).", "Our DFT code, r²SCAN single point with band energies, 2 runs (9 atoms, 72 k-points): 7 s (bands at 26 k-points) and 11 s (bands at 74 k-points) on 4 vCPUs (AMD EPYC).", "Our DFT code, HSE06 single point with band energies (9 atoms, 72 k-points, bands at 1 k-point): 22 s on 16 vCPUs (AMD EPYC).", "Our DFT code, r²SCAN single point with band energies (9 atoms, 144 k-points, bands at 4 k-points): 6 s on 4 vCPUs (Intel Xeon 6975P-C).", "Our DFT code, r²SCAN DFPT Γ-point phonons, permittivity and Born charges with their ground state (9 atoms, 144 k-points, further k-points of its own for the field's response): 74 s on 4 vCPUs (Intel Xeon 6975P-C).", "pydefect, finite-size charge corrections, 18 runs: 2 to 3 s each on 4 vCPUs (AMD EPYC), summing to 42 s.", "Its runs, timed or not, include those on the perfect crystal, and any on an element, but not those behind its hull of competing phases."]}}